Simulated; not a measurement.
{"formula": "TaNi2Pt", "space_group": "Cmcm", "property": "Bader charges", "method": {"name": "r²SCAN, with Bader's analysis of the density", "program": "our DFT code", "known_error": "In our tests on over 100 crystals, our DFT code's and VASP's mean charges of an element differed by 0.01 e in the median, and by about 0.3 e at most, in perchlorates, where our DFT code's match a calculation with all the electrons."}, "notes": ["A Bader charge is not an oxidation state: in a salt it's usually smaller, and in an alloy it also counts how the atoms share the space.", "Our own script averages the atoms' charges, and gives any maximum of the density on a bond between two like atoms of a non-metal or metalloid to those atoms.", "Electrons between the atoms, as in an electride, count as an atom's unless the density has a maximum there.", "The values leave out spin–orbit coupling."], "structure": {"cell": {"a": 5.368, "b": 8.995, "c": 4.392}, "sites": [["Ta", "4c", 0, 0.1622, 0.25], ["Ni", "8g", 0.2436, 0.9201, 0.25], ["Pt", "4c", 0, 0.6623, 0.25]], "relaxed_in": "r²SCAN", "starting_structure": "a calculated one from the Alexandria database"}, "values": {"mean_charges_e": {"Ta": 1.58, "Ni": -0.22, "Pt": -1.14}, "mean_basin_volumes_Å3": {"Ta": 12.1, "Ni": 11.3, "Pt": 18.2}}, "ground_state": {"method": "r²SCAN", "program": "our DFT code", "energy_above_hull_meV_per_atom": 25, "magnetic_order": "none"}, "notes_on_the_results": {"notes": ["The remaining notes are on the crystal's structure and ground state.", "The crystal lies 25 meV per atom above another structure of this formula, one from our own calculations in space group Pmn2_1."]}, "run_times": {"this_property": ["Our DFT code, r²SCAN single point with Bader charges (8 atoms, 864 k-points): 47 s on 4 vCPUs (Intel Xeon)."]}}